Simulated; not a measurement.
{"title": "K dissolved in TiSi₂", "series": ["Guests in TiSi₂, on the Si site", "Guests in TiSi₂, on the Ti site", "K in silicides, on a metal's site", "K in silicides, on a non-metal's site"], "method": "Plane-wave PAW DFT in our DFT code, in a neutral periodic cell of the ideal crystal, of fixed size, at 0 K, with no zero-point energy or spin–orbit coupling. The learned potential PET-OMat-S 1.0 proposed starting structures, and gives none of the values. r²SCAN relaxed them with quicker settings: a 2×2×2 k-mesh, a smearing of 0.2 eV, coarser grids, larger cores for a host's late metals, and plane waves that fade out around 390 eV. r²SCAN's energies are single points at those structures, on a 6×6×5 mesh (interpolated from a coarser one) with that cutoff at 390 eV and a search for lower electronic and magnetic states, and are extrapolated from a smearing of 0.1 eV to none. PBEsol, RPBE and optB86b-vdW gave single points on the coarse mesh, with spin only where r²SCAN has moments and with those structures stretched to each one's own lattice, and take r²SCAN's correction for the mesh.", "definitions": "A solution energy is that of putting one guest atom in the crystal, and is positive where that costs energy. The guest comes from body-centred cubic K. A removed host atom goes to a reservoir at either of two limits. Each is where the host meets that pure element (hexagonal close-packed Ti; diamond-cubic Si) or, if that comes first, where the other element's vacancies cost nothing. Each method has its own limits, which are named as in r²SCAN. These are outer bounds, which ignore antisites, the host's other compounds and any that the guest would form. A relaxation volume is by how much the defect would swell the crystal at a fixed shape (which the bulk modulus also assumes), from the cell's pressure. The strain energy is roughly what that swelling would take off the solution energy, and hasn't been taken off. A route's highest saddle includes the making of any vacancy, and so is its activation energy in equilibrium, along its easiest direction. Routes and sites that aren't listed aren't compared, and may be lower.", "known_errors": "These solution energies haven't been checked against measurements. In compounds, activation energies were on average 51% off the measured ones, and 9 of 10 were too high. That misses our mark for the values. In tests, a final mesh 1.6 times as dense moved 9 solution energies by 0.03 eV on average (0.9% of their size, and 0.06 eV at most). Cells of twice the size moved 15 solution energies by 0.05 eV on average (1.4% of their size, and 0.19 eV at most). VASP in our DFT code's place moved 9 solution energies by 0.01 eV on average (0.3% of their size, and 0.03 eV at most).", "host": {"name": "TiSi₂", "structure": "the C54 phase", "space_group": "Fddd (70)", "r²SCAN lattice constants, Å": [4.779, 8.227, 8.523], "r²SCAN bulk modulus, GPa": 151, "supercell": "96 sites, at least 11.85 Å from their images", "formation energy, eV per atom": {"r²SCAN": -0.53, "PBEsol": -0.67, "RPBE": -0.52, "optB86b-vdW": -0.55}, "r²SCAN mean Bader charges, e": {"Ti": 1.25, "Si": -0.62}, "r²SCAN chemical potentials, in eV from the pure elements'": {"Ti-rich": {"Ti": 0.0, "Si": -0.79}, "Si-rich": {"Ti": -1.59, "Si": 0.0}}}, "sites": {"on the Ti site": {"solution energy, eV": {"against pure Ti": {"r²SCAN": 7.55, "PBEsol": 7.52, "RPBE": 7.42, "optB86b-vdW": 7.04}, "Ti-rich": {"r²SCAN": 7.55, "PBEsol": 7.52, "RPBE": 7.42, "optB86b-vdW": 7.04}, "Si-rich": {"r²SCAN": 5.96, "PBEsol": 5.51, "RPBE": 5.87, "optB86b-vdW": 5.39}}, "agreement": "r²SCAN, PBEsol, RPBE and optB86b-vdW put its value against pure Ti from 7.04 to 7.55 eV, a spread of 7% of r²SCAN's value.", "in r²SCAN": {"guest's nearest atoms' distances, Å": {"Si": [2.7, 2.7, 2.82, 2.83, 2.91, 2.91, 3.0, 3.0, 3.25, 3.25], "Ti": [3.12, 3.13, 3.49, 3.49]}, "guest's Bader charge, e": 0.54, "guest's Bader volume, Å³": 13.6, "guest's moment, μB": 0.0, "relaxation volume, Å³": 22.7, "those distances in the perfect crystal, Å": {"Si": [2.55, 2.55, 2.55, 2.55, 2.74, 2.74, 2.74, 2.74, 2.78, 2.78], "Ti": [3.19, 3.19, 3.19, 3.19]}, "guest's distance from the site, Å": 0.6, "largest move of a host atom, Å": 0.64, "strain energy of the fixed cell, eV": 0.18, "atoms around the guest (x y z from it, Å)": "Si 0.57 0.92 -2.47; Si 0.57 -0.92 2.47; Si 2.22 1.73 0.25; Si 2.22 -1.73 -0.26; Si -1.77 -0.72 -2.20; Si -1.77 0.72 2.20; Si -0.63 2.94 0.03; Si -0.63 -2.94 -0.03; Ti 0.59 -2.13 -2.21; Ti 0.59 2.13 2.21; Si -2.96 -1.34 0.01; Si -2.96 1.34 -0.01; Ti -1.77 2.09 -2.17; Ti -1.77 -2.09 2.17"}}, "on the Si site": {"solution energy, eV": {"against pure Si": {"r²SCAN": 5.49, "PBEsol": 5.69, "RPBE": 5.7, "optB86b-vdW": 5.19}, "Ti-rich": {"r²SCAN": 4.69, "PBEsol": 4.69, "RPBE": 4.92, "optB86b-vdW": 4.37}, "Si-rich": {"r²SCAN": 5.49, "PBEsol": 5.69, "RPBE": 5.7, "optB86b-vdW": 5.19}}, "agreement": "r²SCAN, PBEsol, RPBE and optB86b-vdW put its value against pure Si from 5.19 to 5.70 eV, a spread of 9% of r²SCAN's value.", "in r²SCAN": {"guest's nearest atoms' distances, Å": {"Ti": [2.66, 2.69, 2.79, 2.8, 2.98], "Si": [2.8, 2.84, 2.85, 2.92, 2.92, 3.12, 3.14, 3.22, 3.24]}, "guest's Bader charge, e": 0.45, "guest's Bader volume, Å³": 13.3, "guest's moment, μB": 0.0, "relaxation volume, Å³": 15.3, "those distances in the perfect crystal, Å": {"Si": [2.52, 2.52, 2.67, 2.79, 2.79, 3.19, 3.19, 3.19, 3.19], "Ti": [2.55, 2.55, 2.74, 2.74, 2.78]}, "guest's distance from the site, Å": 0.1, "largest move of a host atom, Å": 0.38, "strain energy of the fixed cell, eV": 0.08, "atoms around the guest (x y z from it, Å)": "Ti -1.25 -0.85 -2.19; Ti 1.24 -0.85 2.23; Ti 2.47 1.31 0.01; Ti -2.47 1.31 0.03; Si 0.00 2.80 0.02; Si 1.46 0.66 -2.35; Si -1.44 0.64 2.37; Si 2.43 -1.60 0.06; Si -2.44 -1.61 -0.02; Ti 0.00 -2.98 0.02; Si -1.21 1.96 -2.11; Si 1.20 1.96 2.14; Si 1.16 -2.15 -2.10; Si -1.16 -2.14 2.14"}}}, "compared": {"Ti-rich": {"lowest of these sites": {"r²SCAN": "Si site", "PBEsol": "Si site", "RPBE": "Si site", "optB86b-vdW": "Si site"}, "each route's highest saddle over the guest on its lowest site, or in a pair with a vacancy where that lies lower, eV": {"by Si vacancies": {"r²SCAN": 1.9, "PBEsol": 2.21, "RPBE": 1.89, "optB86b-vdW": 1.97}}, "such a pair's depth under the lowest site, with its vacancy paid for and with no clusters, eV": {"on Si sites": {"r²SCAN": 0.01, "PBEsol": -0.21, "RPBE": 0.07, "optB86b-vdW": -0.1}}}, "Si-rich": {"lowest of these sites": {"r²SCAN": "Si site", "PBEsol": "Ti site", "RPBE": "Si site", "optB86b-vdW": "Si site"}, "each route's highest saddle over the guest on its lowest site, eV": {"by Si vacancies": {"r²SCAN": 2.68, "PBEsol": 3.4, "RPBE": 2.6, "optB86b-vdW": 2.8}}}}, "run_times": ["r²SCAN relaxation of the perfect supercell, in our DFT code (96 atoms): 31 s on 16 vCPUs (AMD EPYC).", "r²SCAN single points at the full cutoff, on the fine mesh with a search for lower electronic states, and on the coarse mesh, in our DFT code (96 atoms): 373 s on 16 vCPUs (AMD EPYC).", "single points in PBEsol, RPBE, optB86b-vdW, in our DFT code (96 atoms): 50 s on 8 vCPUs (AMD EPYC).", "relaxations of a reference crystal or molecule in each functional, in our DFT code, 8 runs (2 to 8 atoms): 5 to 85 s each on 8 vCPUs (AMD EPYC).", "a search for single sites' forms with the learned potential PET-OMat-S 1.0, which only proposes structures, 2 runs (96 atoms): 46 to 48 s each on 4 vCPUs (AMD EPYC).", "r²SCAN relaxations of one site, in our DFT code, 2 runs (96 atoms): 43 to 77 s each on 8 vCPUs (AMD EPYC).", "r²SCAN single points at the full cutoff, on the fine mesh with a search for lower electronic states, and on the coarse mesh, in our DFT code, 2 runs (96 atoms): 23 to 25 s each on one H100.", "single points in PBEsol, RPBE, optB86b-vdW, in our DFT code, 2 runs (96 atoms): 10 to 14 s each on one H100."]}